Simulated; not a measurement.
{"formula": "Sr5Ca6", "space_group": "Immm", "property": "relaxed structure and formation energy", "method": {"name": "r²SCAN", "program": "dft", "known_error": "On alloys and other crystals with few anions or none in our tests, it missed measured formation enthalpies by 0.05 eV per atom and volumes by 1.5% on average. Its competing phases and elements may have used any of our builds. Put on one zero, their energies agreed within 0.13 meV per atom in nine of ten, but about one magnetic run in fifty ended in another state."}, "notes": ["A learned potential took the relaxation's first steps, and DFT finished it. No distortion of lower symmetry was looked for, except any that an order of spins or orbitals brings, so the crystal may be unstable against one.", "The hull is built from a list of measured and predicted phases of these elements, in the same method. Most of those were relaxed by a learned potential and then loosely by DFT, which in a few left the potential's cell as it was.", "The states at the Fermi level are averaged over about 0.1 eV.", "A label such as Sr1 counts that element's sites, in the structure's order.", "The formation energy is relative to fcc Sr (ferromagnetic in r²SCAN, unlike the real metal; the moments lower that metal by about 8 meV per Sr atom) and fcc Ca.", "Our list of phases has no other structure of this formula, so none was compared."], "caution": "Some of these results are doubtful; see the notes after them.", "values": {"formation_energy_eV_per_atom": 0.086, "energy_above_hull_meV_per_atom": 93, "cohesive_energy_eV_per_atom": 1.87, "band_gap_eV": 0.0, "states_at_fermi_level_per_eV_per_atom": 0.86, "unenhanced_sommerfeld_coefficient_mJ_per_K2_per_mol_of_atoms": 2.03, "density_g_per_cm3": 2.04, "volume_Å3_per_atom": 50.33, "magnetic_order": "ferrimagnetic", "kind_of_order_is_decided_in_this_method": true, "net_moment_μB_per_formula_unit": 0.16, "dimensions_of_bonding": 3, "is_polar": false, "nearest_neighbours_Å": {"Ca–Ca": 3.73, "Sr–Ca": 3.76}, "neighbours": {"Sr1": "8 Ca (4 at 3.76 and 4 at 4.44 Å) and 4 Sr at 4.17 Å", "Sr2": "8 Ca (4 at 4.02, 2 at 4.11 and 2 at 4.14 Å) and 2 Sr at 4.05 Å", "Sr3": "8 Ca (2 at 3.99, 2 at 4.29 and 4 at 4.47 Å) and 4 Sr (2 at 4.05 and 2 at 4.17 Å)", "Ca1": "5 Ca (1 at 3.77 and 4 at 3.93 Å) and 6 Sr (2 at 3.99, 2 at 4.11 and 2 at 4.44 Å)", "Ca2": "3 Ca (1 at 3.73 and 2 at 3.93 Å) and 7 Sr at 3.76 to 4.47 Å [1 more Ca at 4.42 Å]"}, "lowest_mixture_of_other_formulas": [{"formula": "Sr2Ca", "space_group": "P-3m1", "share_of_atoms": 0.682, "formation_energy_eV_per_atom": -0.01, "structure_is_from": "our own calculations"}, {"formula": "Ca", "share_of_atoms": 0.318}], "energy_above_that_mixture_meV_per_atom": 93}, "structure": {"cell": {"a": 6.505, "b": 9.806, "c": 17.359}, "sites": [["Sr", "2a", 0, 0, 0], ["Sr", "4i", 0, 0, 0.2897], ["Sr", "4j", 0.5, 0, 0.1503], ["Ca", "4h", 0, 0.1924, 0.5], ["Ca", "8l", 0, 0.3099, 0.1274]], "relaxed_in": "r²SCAN", "before_relaxation": {"source": "a calculated one from the Alexandria database", "space_group": "Immm", "cell": {"a": 6.45, "b": 9.719, "c": 17.242}, "sites": [["Sr", "2a", 0, 0, 0], ["Sr", "4i", 0, 0, 0.2913], ["Sr", "4j", 0.5, 0, 0.1533], ["Ca", "4h", 0, 0.1941, 0.5], ["Ca", "8l", 0, 0.3074, 0.1309]]}}, "notes_on_the_results": {"notes": ["DFT often gives a metal weak moments that the real one lacks, so this one's may not be real."]}, "run_times": {"relaxation_and_ground_state": ["The learned potential PET-MAD, first guess at the structure, which DFT may not use (11 atoms): 12 s on 4 vCPUs (AMD EPYC).", "r²SCAN single point, 8 runs (11 atoms): from 18 s (72 k-points, light settings) to 83 s (72 k-points, spin-polarised, light settings) on 4 vCPUs (Intel Xeon), summing to 7.7 min.", "r²SCAN single point, 8 runs (spin-polarised, light settings): from 25 s (11 atoms, 80 k-points) to 2.2 min (22 atoms, 40 k-points) on 16 vCPUs (Intel Xeon), summing to 10 min.", "r²SCAN relaxation, 7 runs: from 15 s (11 atoms, 192 k-points, 4 steps) to 5.9 min (22 atoms, 108 k-points, spin-polarised, 5 steps) on 16 vCPUs, summing to 15 min.", "r²SCAN single point with band energies (11 atoms, 192 k-points, bands at 77 k-points, spin-polarised): 87 s on 16 vCPUs (Intel Xeon).", "Together these used 7.5 vCPU-hours."]}}